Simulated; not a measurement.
{"formula": "LaRhSi2", "space_group": "R-3m", "property": "Bader charges", "method": {"name": "r²SCAN, with Bader's analysis of the density", "program": "our DFT code", "known_error": "In our tests on over 100 crystals, our DFT code's and VASP's mean charges of an element differed by 0.01 e in the median, and by about 0.3 e at most, in perchlorates, where our DFT code's match a calculation with all the electrons."}, "notes": ["A Bader charge is not an oxidation state: in a salt it's usually smaller, and in an alloy it also counts how the atoms share the space.", "Our own script averages the atoms' charges, and gives any maximum of the density on a bond between two like atoms of a non-metal or metalloid to those atoms.", "Electrons between the atoms, as in an electride, count as an atom's unless the density has a maximum there."], "caution": "The crystal's structure or ground state is in some doubt; see the notes after the results.", "structure": {"cell": {"a": 4.095, "c": 16.015}, "sites": [["La", "3a", 0, 0, 0], ["Rh", "3b", 0, 0, 0.5], ["Si", "6c", 0, 0, 0.206]], "relaxed_in": "r²SCAN", "starting_structure": "a calculated one from the Alexandria database"}, "values": {"mean_charges_e": {"La": 1.48, "Rh": -1.34, "Si": -0.07}, "mean_basin_volumes_Å3": {"La": 22.4, "Rh": 21.3, "Si": 17.0}}, "ground_state": {"method": "r²SCAN", "program": "our DFT code", "energy_above_hull_meV_per_atom": 25, "magnetic_order": "none"}, "notes_on_the_results": {"notes": ["The remaining notes are on the crystal's structure and ground state.", "The crystal's relaxation began in space group C2/m with 4 atoms in the primitive cell, and ended within 0.03 Å of the higher symmetry of space group R-3m.", "Another structure of this formula, one built by analogy with a form of PrRhSi₂, in space group Cmcm, lies 20 meV per atom below the crystal."]}, "run_times": {"this_property": ["Our DFT code, r²SCAN single point with Bader charges (4 atoms, 2,816 k-points): 24 s on 16 vCPUs (Intel Xeon)."]}}